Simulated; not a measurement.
{"formula": "Ba6Te3Se2S", "space_group": "C2/m", "property": "dielectric response", "method": {"name": "r²SCAN perturbation theory for the field, and r²SCAN+rVV10 finite displacements for the vibrations, at 0 K", "program": "dft", "known_error": "In our tests against measurements, in r²SCAN, electronic permittivities of main-group and closed-shell compounds were typically 4% too high (65 crystals), and static ones under 20 were 4% off (85, mostly measured at room temperature)."}, "notes": ["The indices and the reflectance, at normal incidence, hold well below the gap and above the vibrations, and the polarisability is by Clausius and Mossotti's relation. A single permittivity is a mean over directions, and the single index and the reflectance follow from the mean electronic permittivity. The principal indices are listed lowest first, and the birefringence is their spread.", "Tensors have x along a and y in the plane of a and b, and a Born tensor is that of the atom at its site's listed position, with a row for each direction of the field. An element's sites are numbered in the structure's order.", "The listed frequencies are harmonic, at Γ and transverse, with each degenerate set given once. Stability away from Γ wasn't calculated.", "The values leave out spin–orbit coupling.", "The remaining notes are on the crystal's structure and ground state.", "The gap in r²SCAN+rVV10 is typically 20 to 30% too narrow, by our tests.", "With spin–orbit coupling a gap in r²SCAN+rVV10 is usually too narrow, so it needn't be nearer the real one than the gap without."], "structure": {"cell": {"a": 20.895, "b": 4.782, "c": 9.597, "beta": 103.52}, "sites": [["Ba", "4i", 0.1607, 0, 0.5899], ["Ba", "4i", 0.1699, 0, 0.0751], ["Ba", "4i", 0.4974, 0, 0.2642], ["Te", "2a", 0, 0, 0], ["Te", "4i", 0.3324, 0, 0.6659], ["Se", "4i", 0.334, 0, 0.1678], ["S", "2c", 0, 0, 0.5]], "relaxed_in": "r²SCAN+rVV10", "starting_structure": "a calculated one from the Alexandria database"}, "values": {"static_permittivity": 11.9, "electronic_permittivity": 5.09, "ionic_permittivity": 6.85, "refractive_index": 2.26, "principal_refractive_indices": [2.252, 2.259, 2.259], "birefringence": 0.007, "reflectance_below_the_gap": 0.149, "electronic_polarisability_Å3_per_formula_unit": 64.2, "static_permittivity_tensor": [[11.9, 0, 0.1], [0, 12.0, 0], [0.1, 0, 11.9]], "electronic_permittivity_tensor": [[5.09, 0, 0.02], [0, 5.1, 0], [0.02, 0, 5.09]], "born_charges_e": [{"site": "Ba1", "mean": 2.55, "tensor": [[2.52, 0, -0.02], [0, 2.55, 0], [-0.03, 0, 2.57]]}, {"site": "Ba2", "mean": 2.53, "tensor": [[2.54, 0, 0], [0, 2.53, 0], [0, 0, 2.53]]}, {"site": "Ba3", "mean": 2.56, "tensor": [[2.59, 0, 0], [0, 2.54, 0], [0, 0, 2.54]]}, {"site": "Te1", "mean": -2.42, "tensor": [[-2.47, 0, -0.01], [0, -2.4, 0], [-0.02, 0, -2.41]]}, {"site": "Te2", "mean": -2.43, "tensor": [[-2.42, 0, 0.02], [0, -2.44, 0], [0.03, 0, -2.45]]}, {"site": "Se", "mean": -2.63, "tensor": [[-2.62, 0, 0.01], [0, -2.63, 0], [0, 0, -2.63]]}, {"site": "S", "mean": -2.73, "tensor": [[-2.76, 0, 0.01], [0, -2.7, 0], [0.01, 0, -2.72]]}], "infrared_active_frequencies_cm-1": [43, 43, 59, 76, 90, 91, 95, 98, 101, 104, 107, 110, 111, 113, 120, 140, 164, 170], "permittivity_that_each_adds": [0.01, 0.01, 0.01, 0.0, 0.66, 0.64, 0.01, 0.34, 0.15, 0.43, 0.91, 1.01, 1.14, 0.35, 0.2, 0.48, 0.3, 0.2], "other_optical_frequencies_cm-1": [41, 42, 58, 67, 73, 76, 95, 98, 99, 107, 110, 112, 112, 123, 131], "highest_polar_longitudinal_frequency_cm-1": 192}, "ground_state": {"method": "r²SCAN+rVV10", "program": "dft", "energy_above_hull_meV_per_atom": 21, "magnetic_order": "none"}, "notes_on_the_results": {"notes": ["Of the 6.85 that the ions add to the mean permittivity, 1.14 comes from the vibration at 111 cm⁻¹ (kinetic energy 59% Se and 35% Ba), 1.01 from that at 110 cm⁻¹ (47% Se, 40% Ba and 13% Te) and 0.91 from that at 107 cm⁻¹ (45% Te, 42% Ba and 13% Se). The lowest vibration that adds 0.1 or more is at 90 cm⁻¹ (67% Te and 32% Ba), and adds 0.66. The polar vibrations' mean frequency, weighted by what each adds and taken over inverse squares, is 108 cm⁻¹.", "The lowest optical vibration's kinetic energy is 56% Ba, 30% Te and 14% Se, and the highest one's 87% S.", "The structure's symmetry forbids piezoelectricity."]}, "run_times": {"this_property": ["r²SCAN+rVV10 finite-difference Γ-point phonons with their ground state (12 atoms, 36 k-points): 3.4 min on 16 vCPUs (Intel Xeon).", "r²SCAN DFPT permittivity and Born charges with their ground state (12 atoms, 36 k-points, further k-points of its own for the field's response): 89 s on 16 vCPUs (AMD EPYC).", "Together these used 78 vCPU-minutes."]}}